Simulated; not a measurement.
{"material": "Pt(111) on La₂SiO₅(100) (X1 oxyorthosilicate structure)", "family": "metal films on oxides and halides", "design": {"metal": "Pt(111)", "substrate": "La2SiO5(100)"}, "interface": "Pt(111) on La₂SiO₅(100) (X1 oxyorthosilicate structure)", "metal_structure": "fcc", "model": "A clean film on a clean face, at 0 K. It is strained to a common cell with at least six of its atoms to a layer, and never to a smaller one or a multiple of that, even where the two lattices match, so it usually meets the face at many different sites. The work of adhesion is the work to part them, or twice the metal's surface energy if that is less. The contact angle follows from it by the Young–Dupré equation.", "method": "r²SCAN+rVV10 with PAW at 450 eV, in the DFT code. The learned potential PET-MAD searched for the face's reconstruction and the film's placing, and DFT relaxed the lowest that it found, with the ceramic's lower half held and the film's outer layers rigid. There is no dipole correction. Each material's crystal and surface energy, and an insulator's band edges, were calculated once beforehand, and aren't among this design's timed runs.", "check_against_measurements": {"summary": "The work of adhesion was compared with published wetting, mostly read at second hand (Harding 1970, Ogino 1973, Li 1992, Gladkikh 2015, and others). Nearly all is of liquid drops, whose works were divided by 0.78, the median ratio of the liquids' measured tensions to the calculated surface energies. On 46 pairs, changes were 0.73 J/m² off, against 0.84 for predicting none, but changes of substrate alone were no better than predicting none, and Fe, Co and Ni on silica came out about 1 J/m² too low. So the least change is supported only for a change of metal. A single contact angle, fitted to all pairs, does better, at 0.60. Pairs that reacted in the laboratory were left out, though some are allowed here, such as Ti on MgO. The angle was not scored, and the height and the barrier are unchecked. Three pairs that were found later, on Y₂O₃ and BaTiO₃, were missed by 0.4 to 0.6 J/m², and leave those figures nearly as they are. Only 16 of the listed crystals were compared, so the rest are unchecked, as are films of Sb, Bi and compounds.", "properties": {"work of adhesion": {"bar": "missed, with an error in a change of 0.73 J/m² where at most 0.45 was allowed, and 73% of signs right where 80% were needed", "least_change_taken_as_resolved": "0.8 J/m²"}}, "failed": {"a work of adhesion's change between two substrates": "an error in a change of 0.68 J/m², against a bar of 0.45 and 0.60 for predicting no change"}}, "caution": "Some of these results are doubtful; see the notes after them.", "work_of_adhesion_J_per_m2": 1.23, "work_to_part_J_per_m2": 1.23, "work_to_part_before_sides_relax_J_per_m2": 1.68, "work_to_part_by_PET_MAD_J_per_m2": 0.79, "given_back_as_sides_relax_J_per_m2": {"film": 0.1, "ceramic": 0.34}, "contact_angle_degrees": 114, "metal_surface_energy_J_per_m2": 2.1, "ceramic_surface_energy_mean_of_both_faces_J_per_m2": 1.08, "first_layer_above_highest_ceramic_atom_angstrom": 2.27, "first_layer_to_nearest_ceramic_atom": {"Pt–O": {"least_angstrom": 2.1, "mean_angstrom": 2.97, "film_atoms": 15, "film_atoms_near_the_least": 4, "near_means_within_angstrom": 0.35}, "Pt–La": {"least_angstrom": 2.83, "mean_angstrom": 3.41, "film_atoms": 15, "film_atoms_near_the_least": 5, "near_means_within_angstrom": 0.35}, "Pt–Si": {"least_angstrom": 3.26, "mean_angstrom": 3.84, "film_atoms": 15, "film_atoms_near_the_least": 5, "near_means_within_angstrom": 0.35}}, "in_the_top_angstrom_of_a_cell_of_the_bare_face": "6 O, 2 La and 2 Si", "area_angstrom2": 104.9, "film_principal_strains": [0.0348, 0.0132], "angle_as_laid_between_film_shortest_in_plane_bond_and_face_shortest_repeat_degrees": 0.0, "k_mesh": [3, 3, 1], "electron_barrier_with_HSE06_edges_eV": 3.55, "ceramic_HSE06_gap_on_its_mesh_eV": 6.28, "barrier_range_over_the_middle_atoms_eV": 0.8, "barrier_definition": "The bulk's HSE06 conduction edge, lined up on the electrostatic potential at the slab's middle atoms, less the slab's r²SCAN+rVV10 Fermi level. The range is the span of those atoms' line-ups. That span is between single sites of a thin, relaxed slab, and isn't the mean's error. In 173 test designs the innermost atoms alone moved the mean by at most about 0.25 eV.", "bulk_HSE06_and_r2SCAN_edges_seconds_on_16_CPUs": 377, "crystals": ["La₂SiO₅ is indexed in P21/c, with a = 9.288 Å, b = 7.463 Å, c = 7.031 Å, β = 108.5°, as DFT relaxed it. It started from the Materials Project's entry mp-5152, which PET-MAD relaxed first."], "structure_relaxed_by_PET_MAD": {"cell_angstrom": [[-7.463, 7.031, 0.0], [-7.463, -7.031, 0.0], [0.0, 0.0, 27.087]], "elements": ["O", "O", "O", "O", "La", "La", "La", "La", "O", "O", "O", "O", "Si", "Si", "Si", "Si", "O", "O", "O", "O", "O", "O", "O", "O", "O", "O", "O", "O", "La", "La", "La", "La", "La", "La", "La", "La", "O", "O", "O", "O", "O", "O", "O", "O", "O", "O", "O", "O", "Si", "Si", "Si", "Si", "O", "O", "O", "O", "La", "La", "La", "La", "O", "O", "O", "O", "Pt", "Pt", "Pt", "Pt", "Pt", "Pt", "Pt", "Pt", "Pt", "Pt", "Pt", "Pt", "Pt", "Pt", "Pt", "Pt", "Pt", "Pt", "Pt", "Pt", "Pt", "Pt", "Pt", "Pt", "Pt", "Pt", "Pt", "Pt", "Pt", "Pt", "Pt", "Pt", "Pt", "Pt", "Pt", "Pt", "Pt", "Pt", "Pt", "Pt", "Pt", "Pt", "Pt", "Pt", "Pt", "Pt", "Pt", "Pt", "Pt", "Pt", "Pt", "Pt", "Pt", "Pt", "Pt", "Pt", "Pt", "Pt", "Pt", "Pt"], "positions_angstrom": [[-9.522, -3.655, 5.5], [-9.522, 3.376, 5.5], [-9.131, -0.139, 5.501], [-1.668, -0.139, 5.501], [-4.406, 3.272, 5.561], [-4.406, -3.76, 5.561], [-14.246, -0.244, 5.561], [-6.784, -0.244, 5.561], [-11.643, -1.433, 5.518], [-4.18, -1.433, 5.518], [-7.01, 2.082, 5.517], [-7.01, -4.949, 5.517], [-8.054, -3.838, 6.141], [-8.054, 3.194, 6.141], [-10.6, -0.322, 6.142], [-3.137, -0.322, 6.142], [-4.153, 1.001, 6.192], [-11.616, 1.001, 6.192], [-7.038, 4.517, 6.192], [-7.038, -2.514, 6.192], [-8.333, -4.089, 7.774], [-8.333, 2.943, 7.774], [-10.321, -0.572, 7.774], [-2.858, -0.572, 7.774], [-14.023, -0.21, 7.823], [-6.56, -0.21, 7.823], [-4.633, 3.306, 7.822], [-4.633, -3.725, 7.822], [-4.654, 0.99, 8.697], [-12.117, 0.99, 8.697], [-6.54, 4.506, 8.697], [-6.54, -2.526, 8.697], [-0.954, 0.753, 8.968], [-8.4, 0.773, 9.038], [-10.227, -2.76, 8.98], [-10.253, 4.266, 9.029], [-2.818, 1.971, 9.752], [-10.282, 1.97, 9.791], [-8.364, -1.529, 9.767], [-8.366, 5.449, 9.778], [-12.247, -1.297, 10.037], [-4.795, -1.28, 10.026], [-6.393, 2.263, 10.012], [-6.507, -4.818, 9.776], [-7.874, -6.243, 11.416], [-7.871, 0.772, 11.482], [-10.627, -2.754, 11.423], [-3.238, -2.695, 11.509], [-11.689, -1.496, 11.59], [-4.231, -1.373, 11.589], [-6.872, 2.085, 11.6], [-6.814, -4.965, 11.412], [-7.801, -3.739, 11.84], [-7.912, 3.269, 12.011], [-10.64, -0.31, 11.979], [-3.128, -0.206, 11.854], [-8.293, -1.47, 12.161], [-8.315, 5.565, 12.163], [-2.751, 2.064, 12.145], [-10.467, 2.029, 12.206], [-5.517, 5.268, 12.558], [-5.523, -1.369, 12.589], [-5.497, 1.94, 12.487], [-12.839, 1.889, 12.099], [-5.52, 1.938, 14.588], [-2.907, 0.512, 14.908], [-7.914, 6.191, 14.976], [-5.43, 4.816, 14.627], [-7.982, 0.525, 14.862], [-5.448, -0.933, 14.663], [-2.942, -2.286, 14.917], [-7.977, 3.345, 14.846], [-10.41, -0.862, 14.904], [-7.934, -2.308, 14.984], [-5.454, -3.713, 14.94], [-10.411, 1.945, 15.052], [-2.912, 3.36, 14.899], [-7.925, -5.093, 14.924], [-12.91, 0.567, 14.934], [-6.203, 3.34, 16.964], [-3.822, 1.937, 17.076], [-1.318, 0.534, 17.164], [-6.249, 6.113, 17.126], [-8.671, 1.943, 17.159], [-6.208, 0.542, 16.976], [-3.822, -0.856, 17.103], [-8.74, 4.723, 17.142], [-11.252, 0.507, 17.174], [-8.754, -0.85, 17.148], [-6.26, -2.236, 17.128], [-11.254, 3.374, 17.176], [-11.28, -2.295, 17.091], [-8.785, -3.69, 17.168], [-6.276, -5.094, 17.16], [-7.099, 4.75, 19.32], [-4.612, 3.343, 19.32], [-2.124, 1.937, 19.32], [0.364, 0.531, 19.32], [-9.587, 3.343, 19.32], [-7.099, 1.937, 19.32], [-4.612, 0.531, 19.32], [-2.124, -0.876, 19.32], [-12.075, 1.937, 19.32], [-9.587, 0.531, 19.32], [-7.099, -0.876, 19.32], [-4.612, -2.282, 19.32], [-12.075, -0.876, 19.32], [-9.587, -2.282, 19.32], [-7.099, -3.688, 19.32], [-5.441, 1.937, 21.587], [-2.953, 0.531, 21.587], [-7.928, 6.156, 21.587], [-5.441, 4.75, 21.587], [-7.928, 0.531, 21.587], [-5.441, -0.876, 21.587], [-2.953, -2.282, 21.587], [-7.928, 3.343, 21.587], [-10.416, -0.876, 21.587], [-7.928, -2.282, 21.587], [-5.441, -3.688, 21.587], [-10.416, 1.937, 21.587], [-2.953, 3.343, 21.587], [-7.928, -5.094, 21.587], [-12.904, 0.531, 21.587]]}, "structure_relaxed_by_DFT": {"cell_angstrom": [[-7.463, 7.031, 0.0], [-7.463, -7.031, 0.0], [0.0, 0.0, 27.087]], "elements": ["O", "O", "O", "O", "La", "La", "La", "La", "O", "O", "O", "O", "Si", "Si", "Si", "Si", "O", "O", "O", "O", "O", "O", "O", "O", "O", "O", "O", "O", "La", "La", "La", "La", "La", "La", "La", "La", "O", "O", "O", "O", "O", "O", "O", "O", "O", "O", "O", "O", "Si", "Si", "Si", "Si", "O", "O", "O", "O", "La", "La", "La", "La", "O", "O", "O", "O", "Pt", "Pt", "Pt", "Pt", "Pt", "Pt", "Pt", "Pt", "Pt", "Pt", "Pt", "Pt", "Pt", "Pt", "Pt", "Pt", "Pt", "Pt", "Pt", "Pt", "Pt", "Pt", "Pt", "Pt", "Pt", "Pt", "Pt", "Pt", "Pt", "Pt", "Pt", "Pt", "Pt", "Pt", "Pt", "Pt", "Pt", "Pt", "Pt", "Pt", "Pt", "Pt", "Pt", "Pt", "Pt", "Pt", "Pt", "Pt", "Pt", "Pt", "Pt", "Pt", "Pt", "Pt", "Pt", "Pt", "Pt", "Pt", "Pt", "Pt"], "positions_angstrom": [[-9.522, -3.655, 5.5], [-9.522, 3.376, 5.5], [-9.131, -0.139, 5.501], [-1.668, -0.139, 5.501], [-4.406, 3.272, 5.561], [-4.406, -3.76, 5.561], [-14.246, -0.244, 5.561], [-6.784, -0.244, 5.561], [-11.643, -1.433, 5.518], [-4.18, -1.433, 5.518], [-7.01, 2.082, 5.517], [-7.01, -4.949, 5.517], [-8.054, -3.838, 6.141], [-8.054, 3.194, 6.141], [-10.6, -0.322, 6.142], [-3.137, -0.322, 6.142], [-4.153, 1.001, 6.192], [-11.616, 1.001, 6.192], [-7.038, 4.517, 6.192], [-7.038, -2.514, 6.192], [-8.333, -4.089, 7.774], [-8.333, 2.943, 7.774], [-10.321, -0.572, 7.774], [-2.858, -0.572, 7.774], [-14.023, -0.21, 7.823], [-6.56, -0.21, 7.823], [-4.633, 3.306, 7.822], [-4.633, -3.725, 7.822], [-4.654, 0.99, 8.697], [-12.117, 0.99, 8.697], [-6.54, 4.506, 8.697], [-6.54, -2.526, 8.697], [-0.958, 0.746, 8.918], [-8.4, 0.768, 8.99], [-10.22, -2.761, 8.934], [-10.253, 4.258, 8.956], [-2.817, 1.97, 9.733], [-10.278, 1.964, 9.806], [-8.363, -1.504, 9.778], [-8.365, 5.42, 9.798], [-12.205, -1.237, 10.048], [-4.789, -1.293, 9.972], [-6.472, 2.373, 10.089], [-6.49, -4.836, 9.783], [-7.897, -6.251, 11.409], [-7.917, 0.804, 11.484], [-10.625, -2.768, 11.388], [-3.247, -2.711, 11.484], [-11.698, -1.53, 11.596], [-4.238, -1.383, 11.532], [-6.873, 2.069, 11.666], [-6.82, -4.988, 11.403], [-7.79, -3.746, 11.818], [-7.874, 3.204, 12.348], [-10.677, -0.382, 12.174], [-3.136, -0.216, 11.788], [-8.265, -1.47, 12.133], [-8.364, 5.573, 12.123], [-2.71, 2.057, 12.098], [-10.481, 2.009, 12.149], [-5.56, 5.188, 12.501], [-5.544, -1.366, 12.512], [-5.466, 1.872, 12.476], [-12.867, 1.834, 12.14], [-5.427, 1.863, 14.575], [-2.908, 0.495, 14.824], [-7.906, 6.206, 14.896], [-5.416, 4.82, 14.583], [-7.937, 0.466, 14.811], [-5.406, -0.993, 14.608], [-2.892, -2.298, 14.834], [-7.884, 3.277, 14.628], [-10.418, -0.858, 14.754], [-7.92, -2.341, 14.919], [-5.429, -3.728, 14.846], [-10.376, 1.939, 14.974], [-2.924, 3.365, 14.823], [-7.954, -5.09, 14.833], [-12.935, 0.574, 14.818], [-6.249, 3.344, 16.862], [-3.859, 1.936, 16.965], [-1.351, 0.527, 17.063], [-6.262, 6.127, 17.019], [-8.675, 1.956, 17.028], [-6.231, 0.526, 16.915], [-3.846, -0.884, 16.99], [-8.731, 4.7, 17.009], [-11.286, 0.514, 17.049], [-8.814, -0.859, 17.035], [-6.272, -2.25, 17.033], [-11.269, 3.362, 17.063], [-11.318, -2.272, 16.971], [-8.826, -3.703, 17.068], [-6.308, -5.094, 17.055], [-7.142, 4.752, 19.188], [-4.655, 3.346, 19.188], [-2.167, 1.94, 19.188], [0.321, 0.533, 19.188], [-9.63, 3.346, 19.188], [-7.142, 1.94, 19.188], [-4.655, 0.533, 19.188], [-2.167, -0.873, 19.188], [-12.118, 1.94, 19.188], [-9.63, 0.533, 19.188], [-7.142, -0.873, 19.188], [-4.655, -2.279, 19.188], [-12.118, -0.873, 19.188], [-9.63, -2.279, 19.188], [-7.142, -3.685, 19.188], [-5.484, 1.94, 21.454], [-2.996, 0.533, 21.454], [-7.971, 6.158, 21.454], [-5.484, 4.752, 21.454], [-7.971, 0.533, 21.454], [-5.484, -0.873, 21.454], [-2.996, -2.279, 21.454], [-7.971, 3.346, 21.454], [-10.459, -0.873, 21.454], [-7.971, -2.279, 21.454], [-5.484, -3.685, 21.454], [-10.459, 1.94, 21.454], [-2.996, 3.346, 21.454], [-7.971, -5.092, 21.454], [-12.947, 0.533, 21.454]]}, "notes_on_the_results": {"warnings": ["The ceramic's top, from which the height is taken, is at its highest O, and 0.33 Å above the bare face's. Of the atoms in its outer 1 Å, 4 of 12 O have risen by 0.21 to 0.33 Å, 1 of 4 Si has risen by 0.14 Å, 3 of 12 O have sunk by 0.10 to 0.35 Å and 1 of 4 Si has sunk by 0.12 Å. The rest have kept their heights within 0.1 Å."]}, "run_times": ["search of a film's placings with PET-MAD (124 atoms): 67 s on 16 vCPUs (AMD EPYC).", "r²SCAN+rVV10 relaxation of a slab, 5 runs (60 to 124 atoms): 55 to 859 s each on 16 vCPUs (AMD EPYC, Intel Xeon).", "r²SCAN+rVV10 levels of a slab (124 atoms): 112 s on 16 vCPUs (AMD EPYC)."]}